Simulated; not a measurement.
{"formula": "La7Bi3N2", "space_group": "I4/mmm", "property": "plasma frequency and Fermi velocity", "method": {"name": "r²SCAN+rVV10", "program": "The DFT code and BoltzTraP2 26.3.1", "known_error": "In our tests on 28 metals, its plasma frequencies missed the measured ones by 13% in the median and were mostly too high, most of all in the magnets Fe and FeSn, at 1.7 and 2.6 times the measured."}, "notes": ["BoltzTraP2 interpolated the bands from 180 irreducible k-points. The sums over the Fermi surface are at 300 K, without spin–orbit coupling. The plasma frequency is Drude's, unscreened. All electrons are taken to have one mean free path λ, which isn't calculated. Correlations that make electrons heavier are left out."], "structure": {"cell": {"a": 5.045, "c": 26.928}, "sites": [["La", "2a", 0, 0, 0], ["La", "4e", 0, 0, 0.1911], ["La", "8g", 0, 0.5, 0.0898], ["Bi", "2b", 0, 0, 0.5], ["Bi", "4e", 0, 0, 0.3182], ["N", "4e", 0, 0, 0.1016]], "relaxed_in": "r²SCAN+rVV10", "starting_structure": "a calculated one from the Alexandria database"}, "values": {"plasma_frequency_eV": 3.19, "rms_fermi_velocity_1e5_m_per_s": 3.57, "resistivity_times_mean_free_path_1e-16_ohm_m2": 19.2, "lowest_plasma_frequency_eV": 1.35, "highest_plasma_frequency_eV": 3.78, "resistivity_times_mean_free_path_along_best_axis_1e-16_ohm_m2": 13.7, "resistivity_times_mean_free_path_along_worst_axis_1e-16_ohm_m2": 96.3}, "ground_state": {"method": "r²SCAN+rVV10", "program": "dft", "energy_above_hull_meV_per_atom": 39, "magnetic_order": "none"}, "notes_on_the_results": {"notes": ["The plasma frequency is 3.78 eV in the ab plane and 1.35 along c, with a root mean square of 3.19. On their own k-mesh, these sums have 0.87 states per eV and atom at the Fermi level.", "The resistivity times λ is 13.7 × 10⁻¹⁶ Ω m² in the ab plane and 96.3 along c, with a harmonic mean of 19.2."]}, "run_times": {"this_property": ["r²SCAN+rVV10 single point with band energies, 5 runs (12 atoms, 128 k-points): from 10 s (bands at 72 k-points) to 80 s (bands at 320 k-points) on 16 vCPUs, summing to 3.5 min.", "BoltzTraP2, band interpolation and Boltzmann transport, 3 runs (12 atoms, 9 bands): from 3 s (30 irreducible k-points) to 3 s (180 irreducible k-points) on 4 vCPUs (AMD EPYC), summing to 9 s.", "Together these used 56 vCPU-minutes."]}}